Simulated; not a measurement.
{"material": "LaInO₃/SrZr₀.₇₅Ti₀.₂₅O₃ on LaInO₃(001)", "family": "junctions of perovskite oxides", "design": {"substrate": "LaInO3", "face": "001", "first": "LaInO3", "second": "SrZr0.75Ti0.25O3"}, "junction": "LaInO₃/SrZr₀.₇₅Ti₀.₂₅O₃ on LaInO₃(001)", "structure": "perovskite", "substrate": "LaInO₃", "face": "(001)", "method": {"program": "dft", "version": "0.2.0 for most permittivities and relaxations of superlattices", "settings": "PAW at 520 eV. Each layer is relaxed in r²SCAN as a strained bulk crystal. Its band edges are those of a dielectric-dependent hybrid, which is PBE0 with its share of exact exchange set once to the inverse of the layer's electronic permittivity in r²SCAN. r²SCAN adds the shifts from a finer k-mesh and from spin–orbit coupling. The potentials at the atoms of an r²SCAN superlattice line up the two layers, whose middles are held while the interfaces relax, and the barriers are the mean of its two interfaces'."}, "check_against_measurements": {"summary": "The barrier for holes was compared with five measured junctions (Schafranek et al., 2011; Treske et al., 2015; Baniecki et al., 2017; Kim et al., 2019; Hoffmann et al., 2026), which are too few for a verdict. Two of the five are photoemission values that their authors think 0.3 and 0.4 eV too small, and two more junctions were left out since laboratories disagree. Its mean error was 0.58 eV in a value, more than the measured values' mean size of 0.34 eV, and 0.43 eV in a change between two junctions, which beats predicting no change (0.73 eV) only through one of the five. Two barriers calculated as 1.1 eV were measured as 0.16 and 0.30 eV, and one calculated as −0.54 eV as 0.15 eV. HSE06, which hadn't been chosen beforehand, did better on the same five, with 0.37 eV in a value and 0.16 eV in a change. The barrier for electrons did worse than predicting no change, with a mean error of 1.2 eV on six junctions, whose values were derived from valence offsets and gaps, or from tunnelling fits that their authors call underestimates (Kim et al., 2017 and 2019; Cho et al., 2021). Alloys and the gaps are unchecked.", "properties": {"barrier for holes": {"bar": "missed, with too few cases, an error in a change of 0.43 eV, against a bar of 0.35 and 0.73 for predicting no change, and an error in a value of 0.58 eV, against a bar of 0.17", "least_change_taken_as_resolved": "0.75 eV"}}, "failed": {"barrier for electrons": "an error in a change of 0.83 eV, against a bar of 0.13 and 0.27 for predicting no change"}}, "warnings": "An alloy is one small ordered cell, the interfaces are undoped, and the atoms don't vibrate. Whether a layer could be grown, or would relax its strain, separate or take another structure, is untested. Each bulk layer keeps a centre of inversion, so a ferroelectric is calculated unpolarised. The superlattice's free planes can polarise. In five junctions with a titanate, barring their moves in the plane changed the r²SCAN line-up by up to 0.05 eV. Relaxed in the DFT code's r²SCAN, eleven alloys' lattice constants lay from 0.1% below to 0.8% above the interpolated ones, so an alloy's strains can be out by that much. Two B cations in equal amounts are in rock-salt order, whose gap may be far from a random alloy's. The layers share an AO plane at one interface and a BO₂ plane at the other, and the barriers are the mean of the two. Those planes leave no charge even where the cations' valences differ, so any electron gas is left out.", "definitions": "The barrier for electrons is the second layer's conduction edge less the first's, and that for holes is the first's valence edge less the second's. Of the four methods, the last is the result, and the only one that the check against measurements speaks of. The substrate only sets the lattice in the plane. Strain is positive under tension, against a lattice that in an alloy is interpolated linearly between calculated ones.", "barriers_from_the_first_layer_into_the_second_eV": {"r²SCAN": {"electrons": -0.796, "holes": 0.347}, "HSE06": {"electrons": -0.559, "holes": 0.407}, "dielectric-dependent hybrid": {"electrons": -0.553, "holes": 0.392}, "that hybrid with spin–orbit coupling": {"electrons": -0.557, "holes": 0.395}}, "calculated_alignment": "staggered (type II)", "layers": [{"material": "LaInO₃", "is_an_ordered_model_of_an_alloy": false, "strains_along_the_cell_vectors_in_the_plane_percent": [0.0, 0.0], "principal_strains_in_the_plane_percent": [-0.0, -0.0], "strain_along_the_growth_percent": -0.03, "mean_bonds_A": {"In–O": 2.169}, "mean_B_O_B_angles_degrees": {"in the plane": 145.2, "across the plane": 142.3}, "electronic_permittivity_r2scan": 4.48, "share_of_exact_exchange": 0.223, "orbitals_of_the_edges_r2scan": {"valence": {"O 2p": 0.937, "In 4d": 0.052, "La 4f": 0.008}, "conduction": {"O 2s": 0.246, "O 2p": 0.161, "In 5s": 0.34, "La 5s": 0.021, "La 6s": 0.221, "La 4f": 0.008}}, "gap_eV": {"r²SCAN": 3.483, "HSE06": 4.299, "dielectric-dependent hybrid": 4.78, "that hybrid with spin–orbit coupling": 4.78}, "structure_before_relaxing_A": {"symbols": ["O", "O", "O", "O", "O", "O", "O", "O", "O", "O", "O", "O", "In", "In", "In", "In", "La", "La", "La", "La"], "cell": [[5.839, 0.0, 0.0], [0.0, 5.839, 0.0], [0.0, 0.0, 8.257]], "positions": [[1.313775, 1.605725, -0.20644], [4.233275, 1.313775, 0.20644], [1.605725, 4.525225, -0.20644], [4.525225, 4.233275, 0.20644], [0.291929, 0.0, 2.06425], [2.627571, 2.9195, 2.06425], [1.313775, 1.605725, 4.33494], [4.233275, 1.313775, 3.92206], [1.605725, 4.525225, 4.33494], [4.525225, 4.233275, 3.92206], [-0.291929, 0.0, 6.19275], [3.211429, 2.9195, 6.19275], [0.0, 0.0, 0.0], [2.9195, 2.9195, 0.0], [0.0, 0.0, 4.1285], [2.9195, 2.9195, 4.1285], [2.9195, 0.0, 2.06425], [0.0, 2.9195, 2.06425], [2.9195, 0.0, 6.19275], [0.0, 2.9195, 6.19275]]}, "structure_after_relaxing_A": {"symbols": ["O", "O", "O", "O", "O", "O", "O", "O", "O", "O", "O", "O", "In", "In", "In", "In", "La", "La", "La", "La"], "cell": [[5.839, 0.0, 0.0], [0.0, 5.839, 0.0], [0.0, 0.0, 8.254455]], "positions": [[1.163292, 1.755191, 7.760958], [4.082792, 1.164309, 0.493497], [1.756208, 4.674691, 7.760958], [4.675708, 4.083809, 0.493497], [0.657483, 0.253598, 2.063614], [2.262017, 3.173098, 2.063614], [1.163292, 1.755191, 4.620725], [4.082792, 1.164309, 3.63373], [1.756208, 4.674691, 4.620725], [4.675708, 4.083809, 3.63373], [5.181517, -0.253598, 6.190842], [3.576983, 2.665902, 6.190842], [0.0, 0.0, 0.0], [2.9195, 2.9195, 0.0], [0.0, 0.0, 4.127228], [2.9195, 2.9195, 4.127228], [2.993059, -0.274889, 2.063614], [-0.073559, 2.644611, 2.063614], [2.845941, 0.274889, 6.190842], [0.073559, 3.194389, 6.190842]]}}, {"material": "SrZr₀.₇₅Ti₀.₂₅O₃", "is_an_ordered_model_of_an_alloy": true, "strains_along_the_cell_vectors_in_the_plane_percent": [1.72, 1.72], "principal_strains_in_the_plane_percent": [1.72, 1.72], "strain_along_the_growth_percent": -0.91, "mean_bonds_A": {"Zr–O": 2.104, "Ti–O": 2.006}, "mean_B_O_B_angles_degrees": {"in the plane": 160.8, "across the plane": 157.8}, "electronic_permittivity_r2scan": 4.55, "share_of_exact_exchange": 0.22, "orbitals_of_the_edges_r2scan": {"valence": {"O 2p": 0.996}, "conduction": {"O 2p": 0.023, "Zr 4d": 0.251, "Ti 3d": 0.723}}, "gap_eV": {"r²SCAN": 3.034, "HSE06": 4.147, "dielectric-dependent hybrid": 4.618, "that hybrid with spin–orbit coupling": 4.617}, "structure_before_relaxing_A": {"symbols": ["O", "O", "O", "O", "O", "O", "O", "O", "O", "O", "O", "O", "Zr", "Zr", "Zr", "Ti", "Sr", "Sr", "Sr", "Sr"], "cell": [[5.839, 0.0, 0.0], [0.0, 5.839, 0.0], [0.0, 0.0, 8.035134]], "positions": [[1.313775, 1.605725, -0.200868], [4.233275, 1.313775, 0.200868], [1.605725, 4.525225, -0.200868], [4.525225, 4.233275, 0.200868], [0.291965, 0.0, 2.008783], [2.627535, 2.9195, 2.008783], [1.313775, 1.605725, 4.218435], [4.233275, 1.313775, 3.816699], [1.605725, 4.525225, 4.218435], [4.525225, 4.233275, 3.816699], [-0.291965, 0.0, 6.02635], [3.211465, 2.9195, 6.02635], [0.0, 0.0, 0.0], [2.9195, 2.9195, 0.0], [0.0, 0.0, 4.017567], [2.9195, 2.9195, 4.017567], [2.9195, 0.0, 2.008783], [0.0, 2.9195, 2.008783], [2.9195, 0.0, 6.02635], [0.0, 2.9195, 6.02635]]}, "structure_after_relaxing_A": {"symbols": ["O", "O", "O", "O", "O", "O", "O", "O", "O", "O", "O", "O", "Zr", "Zr", "Zr", "Ti", "Sr", "Sr", "Sr", "Sr"], "cell": [[5.839, 0.0, 0.0], [0.0, 5.839, 0.0], [-0.000676, -0.00148, 8.044251]], "positions": [[1.245323, 1.677506, 7.744788], [4.16049, 1.24462, 0.269509], [1.677833, 4.5929, 7.774742], [4.593001, 4.160015, 0.299463], [0.411779, 0.098494, 2.019562], [2.555931, 2.968973, 2.090774], [1.423954, 1.579186, 4.289527], [4.261075, 1.419255, 3.775764], [1.577249, 4.418265, 4.268487], [4.414369, 4.258334, 3.754724], [5.426545, -0.099974, 6.02469], [3.282392, 2.868547, 5.953477], [-0.0, 0.0, 0.0], [2.9195, 2.9195, 0.0], [-0.000338, -0.00074, 4.022126], [2.919162, 2.91876, 4.022126], [2.936627, -0.129458, 2.069528], [-0.019434, 2.804003, 2.074016], [2.901697, 0.127978, 5.974723], [0.018758, 3.033518, 5.970235]]}}], "superlattice": {"thicknesses_A": {"LaInO₃": 22.7, "SrZr₀.₇₅Ti₀.₂₅O₃": 26.1}, "atoms_held": [1, 3, 6, 8, 11, 14, 17, 20, 23, 26, 29, 31, 34, 36, 39, 42, 45, 48, 51, 53, 56, 59, 63, 66, 70, 73, 76, 79, 82, 85, 89, 92, 95, 98, 102, 105, 108, 111, 115, 118], "structure_before_relaxing_A": {"symbols": ["O", "O", "O", "O", "O", "O", "O", "O", "O", "O", "O", "O", "O", "O", "O", "O", "O", "O", "O", "O", "O", "O", "O", "O", "O", "O", "O", "O", "O", "O", "O", "O", "O", "In", "In", "In", "In", "In", "In", "In", "In", "In", "In", "In", "La", "La", "La", "La", "La", "La", "La", "La", "La", "La", "La", "O", "O", "O", "O", "O", "O", "O", "O", "O", "O", "O", "O", "O", "O", "O", "O", "O", "O", "O", "O", "O", "O", "O", "O", "O", "O", "O", "O", "O", "O", "O", "O", "O", "O", "O", "O", "O", "O", "O", "Zr", "Zr", "Zr", "Zr", "Zr", "Zr", "Zr", "Zr", "Zr", "Zr", "Ti", "Ti", "Ti", "Sr", "Sr", "Sr", "Sr", "Sr", "Sr", "Sr", "Sr", "Sr", "Sr", "Sr", "Sr", "Sr"], "cell": [[5.839, 0.0, 0.0], [0.0, 5.839, 0.0], [-0.002197, -0.00481, 48.843567]], "positions": [[1.161095, 1.750381, 48.35007], [1.163292, 1.755191, 7.760958], [1.163292, 1.755191, 16.015413], [4.082792, 1.164309, 8.747952], [4.082792, 1.164309, 17.002407], [1.754011, 4.669881, 48.35007], [1.756208, 4.674691, 7.760958], [1.756208, 4.674691, 16.015413], [4.675708, 4.083809, 8.747952], [4.675708, 4.083809, 17.002407], [0.657483, 0.253598, 2.063614], [0.657483, 0.253598, 10.318069], [0.657483, 0.253598, 18.572524], [2.262017, 3.173098, 2.063614], [2.262017, 3.173098, 10.318069], [2.262017, 3.173098, 18.572524], [1.163292, 1.755191, 4.620725], [1.163292, 1.755191, 12.87518], [1.163292, 1.755191, 21.129635], [4.082792, 1.164309, 3.63373], [4.082792, 1.164309, 11.888185], [4.082792, 1.164309, 20.14264], [1.756208, 4.674691, 4.620725], [1.756208, 4.674691, 12.87518], [1.756208, 4.674691, 21.129635], [4.675708, 4.083809, 3.63373], [4.675708, 4.083809, 11.888185], [4.675708, 4.083809, 20.14264], [5.181517, 5.585402, 6.190842], [5.181517, 5.585402, 14.445297], [3.576983, 2.665902, 6.190842], [3.576983, 2.665902, 14.445297], [3.576983, 2.665902, 22.699752], [0.0, 0.0, -0.0], [0.0, 0.0, 8.254455], [0.0, 0.0, 16.50891], [2.9195, 2.9195, 8.254455], [2.9195, 2.9195, 16.50891], [0.0, 0.0, 4.127228], [0.0, 0.0, 12.381683], [0.0, 0.0, 20.636138], [2.9195, 2.9195, 4.127228], [2.9195, 2.9195, 12.381683], [2.9195, 2.9195, 20.636138], [2.993059, 5.564111, 2.063614], [2.993059, 5.564111, 10.318069], [2.993059, 5.564111, 18.572524], [5.765441, 2.644611, 2.063614], [5.765441, 2.644611, 10.318069], [5.765441, 2.644611, 18.572524], [2.845941, 0.274889, 6.190842], [2.845941, 0.274889, 14.445297], [0.073559, 3.194389, 6.190842], [0.073559, 3.194389, 14.445297], [0.073559, 3.194389, 22.699752], [1.24583, 1.678616, 24.411351], [1.245154, 1.677136, 32.455602], [1.244478, 1.675656, 40.499853], [4.160321, 1.24425, 24.980323], [4.159645, 1.24277, 33.024574], [4.158969, 1.24129, 41.068825], [4.16049, 1.24462, 0.269509], [1.67834, 4.59401, 24.441305], [1.677664, 4.59253, 32.485556], [1.676988, 4.59105, 40.529807], [4.592832, 4.159645, 25.010277], [4.592156, 4.158165, 33.054528], [4.59148, 4.156685, 41.098779], [4.593001, 4.160015, 0.299463], [0.41161, 0.098124, 26.730376], [0.410934, 0.096644, 34.774627], [0.410258, 0.095164, 42.818878], [2.555762, 2.968603, 26.801588], [2.555086, 2.967123, 34.845839], [2.55441, 2.965643, 42.89009], [1.423785, 1.578816, 29.000341], [1.423109, 1.577336, 37.044592], [1.422433, 1.575856, 45.088843], [4.260906, 1.418885, 28.486578], [4.26023, 1.417405, 36.530829], [4.259554, 1.415925, 44.57508], [1.57708, 4.417895, 28.979301], [1.576404, 4.416415, 37.023552], [1.575728, 4.414935, 45.067803], [4.4142, 4.257964, 28.465538], [4.413524, 4.256484, 36.509789], [4.412848, 4.255004, 44.55404], [5.427052, 5.740136, 22.691253], [5.426376, 5.738656, 30.735504], [5.4257, 5.737176, 38.779755], [5.425024, 5.735696, 46.824006], [3.282223, 2.868177, 30.664291], [3.281547, 2.866697, 38.708542], [3.280871, 2.865217, 46.752793], [-0.000169, -0.00037, 24.710814], [-0.000845, -0.00185, 32.755065], [-0.001521, -0.00333, 40.799316], [2.919331, 2.91913, 24.710814], [2.918655, 2.91765, 32.755065], [2.917979, 2.91617, 40.799316], [2.9195, 2.9195, -0.0], [-0.000507, -0.00111, 28.73294], [-0.001183, -0.00259, 36.777191], [-0.001859, -0.00407, 44.821442], [2.918993, 2.91839, 28.73294], [2.918317, 2.91691, 36.777191], [2.917641, 2.91543, 44.821442], [2.936458, 5.709172, 26.780342], [2.935782, 5.707692, 34.824593], [2.935106, 5.706212, 42.868844], [5.819397, 2.803633, 26.78483], [5.818721, 2.802153, 34.829081], [5.818045, 2.800673, 42.873332], [2.902204, 0.129088, 22.641286], [2.901528, 0.127608, 30.685537], [2.900852, 0.126128, 38.729788], [2.900176, 0.124648, 46.774039], [0.018589, 3.033148, 30.681049], [0.017913, 3.031668, 38.7253], [0.017237, 3.030188, 46.769551]]}, "structure_after_relaxing_A": {"symbols": ["O", "O", "O", "O", "O", "O", "O", "O", "O", "O", "O", "O", "O", "O", "O", "O", "O", "O", "O", "O", "O", "O", "O", "O", "O", "O", "O", "O", "O", "O", "O", "O", "O", "In", "In", "In", "In", "In", "In", "In", "In", "In", "In", "In", "La", "La", "La", "La", "La", "La", "La", "La", "La", "La", "La", "O", "O", "O", "O", "O", "O", "O", "O", "O", "O", "O", "O", "O", "O", "O", "O", "O", "O", "O", "O", "O", "O", "O", "O", "O", "O", "O", "O", "O", "O", "O", "O", "O", "O", "O", "O", "O", "O", "O", "Zr", "Zr", "Zr", "Zr", "Zr", "Zr", "Zr", "Zr", "Zr", "Zr", "Ti", "Ti", "Ti", "Sr", "Sr", "Sr", "Sr", "Sr", "Sr", "Sr", "Sr", "Sr", "Sr", "Sr", "Sr", "Sr"], "cell": [[5.839, 0.0, 0.0], [0.0, 5.839, 0.0], [-0.002197, -0.00481, 48.843567]], "positions": [[1.167469, 1.818611, 48.565701], [1.163292, 1.755191, 7.760958], [1.161615, 1.752691, 16.005311], [4.082792, 1.164309, 8.747952], [4.075813, 1.157817, 17.002849], [1.841228, 4.696813, 48.567677], [1.756208, 4.674691, 7.760958], [1.754317, 4.673322, 16.0093], [4.675708, 4.083809, 8.747952], [4.673288, 4.084754, 17.012873], [0.633151, 0.237663, 2.090546], [0.657483, 0.253598, 10.318069], [0.651738, 0.251799, 18.555849], [2.313718, 3.137447, 2.036708], [2.262017, 3.173098, 10.318069], [2.262818, 3.164646, 18.553404], [1.165886, 1.762818, 4.615906], [1.163292, 1.755191, 12.87518], [1.11086, 1.770242, 21.066514], [4.08581, 1.180154, 3.620352], [4.082792, 1.164309, 11.888185], [4.069402, 1.154987, 20.155318], [1.756894, 4.678811, 4.611082], [1.756208, 4.674691, 12.87518], [1.666801, 4.589272, 21.093876], [4.668702, 4.095382, 3.615102], [4.675708, 4.083809, 11.888185], [4.656387, 4.065928, 20.186949], [5.177479, 5.586411, 6.191082], [5.181517, 5.585402, 14.445297], [3.580141, 2.666704, 6.189969], [3.576983, 2.665902, 14.445297], [3.497847, 2.78199, 22.740251], [0.033277, -0.014738, 0.028371], [0.0, -0.0, 8.254455], [-0.004321, 0.00067, 16.503118], [2.9195, 2.9195, 8.254455], [2.919333, 2.916505, 16.504534], [-0.011014, 0.005736, 4.134998], [-0.0, 0.0, 12.381683], [-0.000616, -0.007761, 20.611832], [2.926688, 2.92943, 4.125993], [2.9195, 2.9195, 12.381683], [2.891838, 2.897442, 20.626946], [2.983642, 5.589684, 2.043442], [2.993059, 5.564111, 10.318069], [2.98393, 5.556345, 18.571094], [5.773388, 2.648937, 2.043319], [5.765441, 2.644611, 10.318069], [5.76635, 2.64583, 18.582853], [2.840355, 0.278345, 6.188135], [2.845941, 0.274889, 14.445297], [0.076004, 3.19444, 6.189375], [0.073559, 3.194389, 14.445297], [0.062807, 3.188216, 22.602505], [1.20656, 1.714283, 24.338779], [1.245154, 1.677136, 32.455602], [1.24465, 1.671843, 40.508516], [4.150385, 1.258532, 25.090812], [4.159645, 1.24277, 33.024574], [4.160697, 1.247954, 41.070673], [4.102001, 1.265229, 0.460689], [1.607271, 4.550526, 24.373031], [1.677664, 4.59253, 32.485556], [1.671683, 4.58844, 40.51939], [4.559835, 4.1908, 25.081], [4.592156, 4.158165, 33.054528], [4.582839, 4.158974, 41.092592], [4.598118, 4.10365, 0.471438], [0.448153, 0.096938, 26.724009], [0.410934, 0.096644, 34.774627], [0.401616, 0.046515, 42.827385], [2.530236, 2.977293, 26.82215], [2.555086, 2.967123, 34.845839], [2.548658, 2.956418, 42.888553], [1.441753, 1.581902, 29.008588], [1.423109, 1.577336, 37.044592], [1.399875, 1.573186, 45.083367], [4.282957, 1.414918, 28.491768], [4.26023, 1.417405, 36.530829], [4.261282, 1.398854, 44.56239], [1.593301, 4.413052, 28.996026], [1.576404, 4.416415, 37.023552], [1.59312, 4.399081, 45.070913], [4.428082, 4.267255, 28.470507], [4.413524, 4.256484, 36.509789], [4.390952, 4.237593, 44.556581], [5.314525, 5.641027, 22.718107], [5.43876, 5.738525, 30.734177], [5.4257, 5.737176, 38.779755], [5.403109, 5.691184, 46.824658], [3.28721, 2.866687, 30.669996], [3.281547, 2.866697, 38.708542], [3.297405, 2.823811, 46.759444], [-0.044421, 0.043545, 24.697762], [-0.000845, -0.00185, 32.755065], [-0.004386, -0.004152, 40.808007], [2.937001, 2.943485, 24.737803], [2.918655, 2.91765, 32.755065], [2.91471, 2.920525, 40.795669], [2.867315, 2.927501, -0.039944], [-0.027666, 0.006947, 28.721795], [-0.001183, -0.00259, 36.777191], [-0.023375, 0.045919, 44.849734], [2.867971, 2.934521, 28.752036], [2.918317, 2.91691, 36.777191], [2.902067, 2.979371, 44.807068], [2.935753, 5.721708, 26.830531], [2.935782, 5.707692, 34.824593], [2.923934, 5.739403, 42.868315], [5.798729, 2.819821, 26.807352], [5.818721, 2.802153, 34.829081], [5.807013, 2.81883, 42.874855], [2.849098, 0.221376, 22.628322], [2.901553, 0.135222, 30.700762], [2.900852, 0.126128, 38.729788], [2.903512, 0.16285, 46.744907], [0.000879, 3.036162, 30.688623], [0.017913, 3.031668, 38.7253], [-0.006104, 3.07065, 46.751606]]}}, "run_times": ["r²SCAN relaxation of a strained layer in the DFT code, 4 runs (20 atoms): 38 to 165 s each on 16 vCPUs (AMD EPYC, Intel Xeon).", "r²SCAN bands and permittivity of a strained layer in the DFT code, 2 runs (20 atoms): 61 to 99 s each on 16 vCPUs (AMD EPYC).", "r²SCAN, HSE06, dielectric-dependent hybrid and spin–orbit levels of a strained layer in the DFT code, 2 runs (20 atoms): 206 to 256 s each on 16 vCPUs (AMD EPYC, Intel Xeon).", "r²SCAN relaxation of the superlattice (120 atoms): 447 s on 16 vCPUs (Intel Xeon)."]}